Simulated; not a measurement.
{"property": "adsorption energy", "adsorbate": "HNMe2", "adsorbate_name": "dimethylamine", "adsorbate_formula": "C2H7N", "surface": "bare β-Ga₂O₃(010)", "series": ["Adsorption of HNMe2 on bare oxides, changing the oxide", "Adsorption of HNMe2 on β-Ga₂O₃(010), changing how the surface is ended"], "definition": "The energy of the slab with one adsorbate, less those of the relaxed clean slab and the free adsorbate, so that a negative one means binding. It has no zero-point, thermal or spin–orbit term.", "method": "Plane-wave PAW DFT, with a dipole correction and Gaussian smearing of 0.01 eV, extrapolated to none. r²SCAN+rVV10 relaxed the slabs at a cutoff of 570 eV with the Γ point. rev-vdW-DF2, RPBE-D3, HSE06-D3 and ωB97M-V are self-consistent single points on those structures, at 510 eV (570 for ωB97M-V). D3 is the dftd3 library's, with zero damping for RPBE and Becke–Johnson damping for HSE06. The free adsorbate is in a box, at Γ, relaxed from a conformer that the learned potential OrbMol chose. The DFT code's cutoffs are the middle of a smooth edge, and its single points have its search for lower electronic states. The slab's runs have no spin, and that with the adsorbate was tested for a magnetic state.", "slab": "The slab was cut from the bulk crystal, with 6 planes, of which the lowest 2 are held. Its back is bare and relaxed. Its cell has 48 Ga and 72 O, and one adsorbate on one side, which is 0.73 per nm².", "search": "The learned potential PET-MAD with D3 proposed poses from 80 starts and 48 further moves. DFT took a few steps in 9 trials, and went on to relax 3. The search was for the whole molecule, and didn't look for its reactions, whose products may lie much lower. Starts were put in contact, so a barrier may lie between the gas and a structure here.", "known_errors": "Against 25 measured energies of small molecules on bare MgO, TiO₂ and ZnO, r²SCAN+rVV10 passed our check. It missed them by 0.12 eV on average (20% of their mean), always binding too strongly, and changes between like cases by 0.08 eV (23%). The other methods' errors in the energies were 9% in rev-vdW-DF2, 17% in RPBE-D3, 24% in HSE06-D3 and 19% in ωB97M-V. In 76 adsorptions of molecules on silicon and, less often, its oxide and nitride, mostly weak ones, the mean differences from our values corrected to CCSD(T) were 8% (0.05 eV) for r²SCAN+rVV10, 10% for rev-vdW-DF2, 12% for ωB97M-V, 15% for RPBE-D3 and 17% for HSE06-D3. In 70 random cases, two searches that were at least as thorough as this one differed by over 0.05 eV in five (by up to 1.2 eV, or about 50%), and in a sixth only one of them found a minimum with the molecule whole. So a lower structure is missed in a few per cent or more. In 25 cases, 1.3 to 2 times the area moved the energy by 0.02 eV on average (1%), and 0.19 at most. In 27 cases on nine crystalline faces, a slab half as thick again moved it by 0.01 eV on average (1%) and 0.08 at most, but on rutile TiO₂(110) the thickness moved it by up to 0.3 eV (12%).", "notes": ["The energies here count from a higher, metastable form."], "adsorption_energy_eV": {"r²SCAN+rVV10": -2.33, "rev-vdW-DF2": -2.08, "RPBE-D3": -1.95, "HSE06-D3": -2.24, "ωB97M-V": -2.32}, "agreement": "The 5 functionals agree on the sign. They span 0.38 eV, or 16% of r²SCAN+rVV10's value.", "log10_of_the_desorption_rate_per_s": {"about": "Only an estimate, which takes the binding energy for the barrier. Its prefactor of 1e16 per second is assumed, and could be off by two or three powers of ten. Each 0.1 eV of error in the energy is about another, and r²SCAN+rVV10 mostly binds too strongly, so the true rate is probably higher, and may lie outside the range. A reaction may come first.", "150 °C": {"r²SCAN+rVV10": -12, "range_over_the_functionals": [-12, -7]}, "300 °C": {"r²SCAN+rVV10": -4, "range_over_the_functionals": [-4, -1]}}, "in_r²SCAN+rVV10": {"geometry": {"about": "A bond here is a distance within 0.4 Å of the sum of two covalent radii, or 0.3 Å with H.", "binding": "Its N is bonded to 1 Ga of the surface. It donates 1 hydrogen bond.", "bonds_to_the_surface": {"adsorbate N (which had bonds to 2 C and 1 H) to surface Ga (which had bonds to 3 O)": {"ang": [2.01], "bond_index_ICOBI": [0.51]}}, "hydrogen_bonds_ang": [{"adsorbate N–H···O": 2.09}], "height_of_its_lowest_N_over_the_outermost_O_ang": 1.52, "its_most_changed_bonds_free_and_adsorbed_ang": {"C–N": [[1.452, 1.479], [1.452, 1.478]], "N–H": [[1.012, 1.029]], "C–H": [[1.103, 1.091], [1.103, 1.092], [1.09, 1.094], [1.092, 1.089]]}, "angles_free_and_adsorbed_deg": {"at its bonded N": [[109.4, 109.4, 112.1], [107.5, 109.4, 111.3]]}, "largest_move_in_the_slab_but_for_H_ang": {"Ga": 0.41}, "shortest_distance_to_its_periodic_images_ang": 7.52}, "parts_of_the_energy_eV": {"straining_the_slab": 0.41, "straining_the_adsorbate": 0.08, "joining_the_two_in_those_shapes": -2.82}, "rVV10's_term_within_the_whole_eV": -0.29, "bader_charges_e": {"net_on_the_adsorbate's_atoms": 0.17, "at_its_closest_bonds_before_and_after": {"adsorbate N (which had bonds to 2 C and 1 H)": [-1.03, -1.15], "surface Ga (which had bonds to 3 O)": [1.85, 1.89]}}, "dipole_of_the_free_adsorbate_debye": 0.97, "shift_of_the_vacuum_level_on_adsorption_eV": -0.86, "structure": {"about": "In Å, from the slab's nearest atom, with z along the outward normal.", "cell_ang": [[11.595, 0.0, 0.0], [-2.913, 11.854, 0.0], [0.0, 0.0, 29.0]], "adsorbate": ["C -1.71 -0.98 2.17", "N -0.36 -1.16 1.61", "C 0.69 -0.97 2.64", "H -2.46 -0.89 1.38", "H -1.95 -1.80 2.85", "H -1.75 -0.03 2.70", "H -0.26 -2.11 1.24", "H 1.66 -1.15 2.20", "H 0.52 -1.66 3.47", "H 0.66 0.05 3.00"], "nearest_atoms_of_the_slab": ["Ga 0.00 0.00 0.00", "O -1.38 -3.50 0.15", "O 1.24 -3.08 0.10", "Ga -2.93 -2.71 -0.32", "O -1.47 1.11 -0.01", "O -4.13 0.75 0.10", "O 1.58 0.79 0.09", "Ga 0.17 -3.04 -1.44", "O -2.75 -1.28 -1.46", "O -0.08 -1.14 -1.48", "Ga 2.88 -2.65 -0.31", "Ga -2.96 0.70 -1.36", "O -4.56 -3.12 0.09", "Ga -1.43 -5.31 -0.30", "Ga -5.75 0.32 -0.31"]}}, "orbital_levels_from_the_vacuum_eV": {"about": "A thin slab's edges differ from a thick crystal's, and may be those of either face. An empty level within 1.2 eV of the vacuum is left out.", "r²SCAN+rVV10": {"clean_slab_over_the_whole_zone": {"highest_filled": -6.41, "lowest_empty": -4.49}, "free_adsorbate": {"highest_filled": -5.28}, "with_the_adsorbate_on_the_mesh": {"highest_filled": -5.55, "lowest_empty": -3.61, "shares_of_those_on_the_adsorbate": [0.0, 0.02]}}, "HSE06": {"clean_slab_over_the_whole_zone": {"highest_filled": -7.19, "lowest_empty": -4.08}, "free_adsorbate": {"highest_filled": -6.07}, "with_the_adsorbate_on_the_mesh": {"highest_filled": -6.34, "lowest_empty": -3.21, "shares_of_those_on_the_adsorbate": [0.0, 0.02]}}}, "runs_below": "They are those on the slab with its adsorbate, and any that ran out of memory. The references' had like inputs, and are left out with their warnings. The first steps were stopped after six on purpose, which the DFT code can call a failure.", "run_times": ["search for poses with the learned potential PET-MAD-S 1.6.0 and D3 (130 atoms): 1,838 s on 16 vCPUs (AMD EPYC).", "r²SCAN+rVV10 first steps from several poses in the DFT code, 3 runs (130 atoms): 84 to 638 s each on 8 vCPUs (AMD EPYC).", "r²SCAN+rVV10 relaxation, 3 runs (130 atoms): 104 to 263 s each on 8 vCPUs (AMD EPYC).", "r²SCAN+rVV10 single point (130 atoms): 278 s on 8 vCPUs (AMD EPYC).", "rev-vdW-DF2 and RPBE single points (130 atoms): 67 s on 8 vCPUs (AMD EPYC).", "HSE06 single point (130 atoms): 14 s on one H200.", "ωB97M-V single point (130 atoms): 23 s on one H200."]}